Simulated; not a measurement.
{"formula": "AgFeCl5", "space_group": "C2/c", "property": "magnetic ground state among collinear orders", "method": {"name": "r²SCAN+U+rVV10 (U = 2.5 eV on Fe)", "program": "dft", "known_error": "On oxides and halides with a U in our tests, it told rightly whether a magnet has a net moment or is an antiferromagnet in 158 of 184, missed measured ordered moments by 0.3 μB on average, and gave an order to 10 of 11 that really have none. Its competing phases and elements may have used any of our builds. Put on one zero, their energies agreed within 0.13 meV per atom in nine of ten, but about one magnetic run in fifty ended in another state."}, "notes": ["The moments are spins alone, and a site's is that within a sphere whose radius is about 0.4 of its atom's shortest bond.", "A label such as Cl2 counts that element's sites, in the structure's order.", "In our tests on five chlorides and bromides, the gap in r²SCAN with a U was up to 1.5 eV too narrow."], "caution": "Some of these results are doubtful; see the notes after them.", "values": {"magnetic_order": "antiferromagnetic", "kind_of_order_is_decided_in_this_method": true, "net_moment_μB_per_formula_unit": 0.0, "site_moments_μB": {"Ag": [0.2, -0.2], "Fe": [3.85, -3.85], "Cl2": [0.16, -0.16], "Cl3": [0.06, -0.06]}, "list_of_orders": [{"order": "the ground state's order (spins opposed in all of the Fe–Fe pairs at 4.97 Å and half at 5.72 Å)", "energy_meV_per_magnetic_atom": -24}, {"order": "spins opposed in none of the Fe–Fe pairs at 4.97 Å and all at 5.72 Å", "energy_meV_per_magnetic_atom": -3.9}, {"order": "spins opposed in all of the Fe–Fe pairs at 4.97 Å and none at 5.72 Å", "energy_meV_per_magnetic_atom": -2.5}, {"order": "parallel spins", "energy_meV_per_magnetic_atom": 0}]}, "structure": {"cell": {"a": 9.305, "b": 9.638, "c": 9.409, "beta": 119.38}, "sites": [["Ag", "4a", 0, 0, 0], ["Fe", "4e", 0, 0.4175, 0.25], ["Cl", "4e", 0, 0.9345, 0.25], ["Cl", "8f", 0.0317, 0.2956, 0.458], ["Cl", "8f", 0.2082, 0.4284, 0.8437]], "relaxed_in": "r²SCAN+U+rVV10 (U = 2.5 eV on Fe)", "starting_structure": "a calculated one from the Alexandria database"}, "ground_state": {"method": "r²SCAN+U+rVV10", "program": "dft", "energy_above_hull_meV_per_atom": 66}, "notes_on_the_results": {"notes": ["By their coarse meshes of k-points, the list's energies can be several meV off.", "The crystal's relaxation moved far from the starting structure.", "Spins are opposed in all of the Fe–Fe pairs at 4.97 Å and in half at 5.72 Å. The spins form alternating (112) layers, 2.9 Å apart. The pairs that Cl bridges at over 140° are Ag–Cl–Ag at 4.70 Å (150°), all opposed.", "This is the lowest state found from 17 collinear starts. The list's distances and energies, per Fe, are from rougher runs with fewer k-points, on the structure relaxed from parallel spins. With the full k-points, and relaxed only where that promised a gain, this state lies 26 meV per Fe below parallel spins. Relaxing this order promised next to no gain, so its structure is the one to which the parallel start relaxed. The list leaves out further states, from +4.1 up.", "The electrons with a U may settle in several states, and this is the lowest that a search found in this cell."]}}